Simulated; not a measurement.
{"formula": "Zn3GaB6PO12", "space_group": "R3m", "property": "orbital make-up of the electronic states", "method": {"name": "r²SCAN, with Löwdin's projections of the states", "program": "our DFT code", "known_error": "In our tests on 61 crystals, our DFT code and VASP agreed within 0.05 eV on a centre and 1 point on a share nine times in ten, but another choice of orbitals often changes a share by 10 to 60% of itself, and typically moves a centre by 0.1 eV, or by 0.3 for an early metal's d and 0.7 for a metal's p."}, "notes": ["Our DFT code projects the states on free atoms' orbitals, made orthogonal by Löwdin's method, and our own script averages over energy, so counts and shares are approximate.", "A shell's centre is the mean energy of the middle 80% of its filled states, over all its element's atoms, and its marks are the means around their 10% and 90% points. Its count includes its share of the bonds, so a formally empty shell has one too.", "What a shell has below the lowest energy that is counted, as in the 2s bands of N, O and F, is left out, so its count can be short.", "In our tests against measurement (in arXiv:1505.05245 and arXiv:2007.11150), r²SCAN put the d states of Zn and Cd 1.6 to 3.2 eV too high.", "Energies are from the valence-band top, and states are counted down to −12 eV, or −17 for Zn 3d and Ga 4s. A shell may have gaps between its marks, so its centre is a mean and needn't be a level. Weight in a distant band can pull a mark far out, and the centre too.", "The shares of the highest filled and the lowest empty state are means over any states that are degenerate with them. Those within 0.3 eV can differ, since a flatter band nearby can outweigh that state.", "The remaining notes are on the crystal's structure and ground state.", "The gap in r²SCAN is typically 20 to 30% too narrow, by our tests."], "caution": "Some of these results are doubtful; see the notes after them.", "values": {"filled_shells": {"Zn 3d": {"electrons_per_atom": 9.9, "centre_eV": -4.8, "lower_mark_eV": -5.8, "upper_mark_eV": -2.9}, "Ga 4s": {"electrons_per_atom": 0.7, "centre_eV": -6.49, "lower_mark_eV": -9.8, "upper_mark_eV": -1.3}, "Ga 4p": {"electrons_per_atom": 1.0, "centre_eV": -4.76, "lower_mark_eV": -9.4, "upper_mark_eV": -1.1}, "B 2p": {"electrons_per_atom": 1.1, "centre_eV": -6.77, "lower_mark_eV": -9.0, "upper_mark_eV": -3.6}, "P 3p": {"electrons_per_atom": 4.5, "centre_eV": -1.15, "lower_mark_eV": -4.7, "upper_mark_eV": -0.1}, "O 2p": {"electrons_per_atom": 5.0, "centre_eV": -4.33, "lower_mark_eV": -8.6, "upper_mark_eV": -1.5}}, "shares_within_0.3_eV_of_the_valence_band_top_percent": {"P 3p": 56, "O 2p": 23, "Zn 3d": 10, "Ga 4p": 1, "the rest": 10}, "shares_within_0.3_eV_of_the_conduction_band_bottom_percent": {"Ga 4s": 33, "O 2p": 9, "P 3p": 6, "B 2p": 3, "Ga 4p": 1, "the rest": 48}, "shares_of_the_highest_filled_state_percent": {"P 3p": 51, "O 2p": 31, "Zn 3d": 9, "Ga 4p": 1, "the rest": 8}, "shares_of_the_lowest_empty_state_percent": {"Ga 4s": 29, "O 2p": 7, "P 3p": 4, "B 2p": 1, "Ga 4p": 1, "the rest": 58}}, "structure": {"cell": {"a": 10.799, "c": 6.58}, "sites": [["Zn", "9b", 0.1115, 0.8885, 0], ["Ga", "3a", 0, 0, 0.4594], ["B", "18c", 0.0835, 0.4147, 0.2781], ["P", "3a", 0, 0, 0.1196], ["O", "9b", 0.0917, 0.9083, 0.5885], ["O", "9b", 0.1906, 0.8094, 0.1999], ["O", "18c", 0.0501, 0.3821, 0.494]], "relaxed_in": "r²SCAN", "starting_structure": "a calculated one from the Materials Project"}, "ground_state": {"method": "r²SCAN", "program": "our DFT code", "energy_above_hull_meV_per_atom": 0, "magnetic_order": "none"}, "notes_on_the_results": {"notes": ["The rest of the states lies in shells that aren't named, such as most elements' outer s, or in no orbital, as between the atoms. At the conduction-band bottom it is so large that the named shells are a poor description. Most metals' empty p shells aren't projected on, so their neighbours' counts and shares take in part of that weight."]}, "run_times": {"this_property": ["Our DFT code, r²SCAN single point with density of states (23 atoms, 5×5×5 k-mesh, 11×11×11 k-mesh for the density of states): 38 s on 16 vCPUs (AMD EPYC)."]}}